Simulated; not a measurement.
{"formula": "BaPtCuGa5", "space_group": "Imm2", "property": "Bader charges", "method": {"name": "r²SCAN, with Bader's analysis of the density", "program": "our DFT code", "known_error": "In our tests on over 100 crystals, our DFT code's and VASP's mean charges of an element differed by 0.01 e in the median, and by about 0.3 e at most, in perchlorates, where our DFT code's match a calculation with all the electrons."}, "notes": ["Sites are numbered by element in the order of the structure's list, and are given only where an element's atoms differ by 0.05 e or more.", "A Bader charge is not an oxidation state: in a salt it's usually smaller, and in an alloy it also counts how the atoms share the space.", "Our own script averages the atoms' charges, and gives any maximum of the density on a bond between two like atoms of a non-metal or metalloid to those atoms.", "Electrons between the atoms, as in an electride, count as an atom's unless the density has a maximum there.", "The values leave out spin–orbit coupling."], "values": {"mean_charges_e": {"Ba": 1.24, "Pt": -1.4, "Cu": -0.49, "Ga": 0.13}, "charges_of_unlike_sites_e": {"Ga1": 0.18, "Ga2": 0.06, "Ga3": 0.18}, "mean_basin_volumes_Å3": {"Ba": 25.4, "Pt": 24.3, "Cu": 16.2, "Ga": 17.7}}, "structure": {"cell": {"a": 4.223, "b": 7.167, "c": 10.201}, "sites": [["Ba", "2a", 0, 0, 0], ["Pt", "2b", 0, 0.5, 0.2241], ["Cu", "2b", 0, 0.5, 0.7592], ["Ga", "2b", 0, 0.5, 0.9868], ["Ga", "4d", 0, 0.1883, 0.3454], ["Ga", "4d", 0, 0.192, 0.6544]], "relaxed_in": "r²SCAN", "starting_structure": "a calculated one from the Open Quantum Materials Database"}, "ground_state": {"method": "r²SCAN", "program": "our DFT code", "energy_above_hull_meV_per_atom": 42, "magnetic_order": "none"}, "run_times": {"this_property": ["Our DFT code, r²SCAN single point with Bader charges (8 atoms, 576 k-points): 52 s on 4 vCPUs (AMD EPYC)."]}}